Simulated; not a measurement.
{"property": "how strain changes a hop's barrier", "host": "hcp Ti", "formula": "Ti", "defect": "an interstitial H", "symbol": "H_i", "method": "Plane-wave PAW DFT, in a supercell of 96 sites with 4×4×3 k-points, Methfessel–Paxton smearing of 0.2 eV and the defect's own symmetry, at 0 K and without vibrations, dispersion or spin–orbit coupling. The starts are the lowest form and the highest saddle of the lowest path for long-range travel that a search with elastic bands had found in r²SCAN, without strain and with an older build. PBEsol relaxed the atoms to 0.005 eV/Å without strain, and to 0.01 at each strain of the series. The saddle, to twice those forces, came from a minimum-mode search on 2×2×2 k-points that tested its curvature and order once but not its ends, and was mostly followed by relaxations across that mode and our own Newton steps along it. r²SCAN and RPBE each moved the atoms again, without strain. Each method has its own lattice and elastic constants, and its cutoff's middle is 510 eV in PBEsol, 570 eV in r²SCAN and 510 eV in RPBE. Each relaxed cell was searched for lower electronic states of that symmetry. A strained one starts from the unstrained structure and magnetic order, so another form may come lower under strain. Dipoles come from the stress less the perfect supercell's, averaged over the defect's own symmetry.", "known_error": "This kind missed its check against measurements. The main methods missed five measured migration volumes, all small and four of them in metals, by 93% of their mean size on average, and one in its sign. PBEsol came within 15% on average of ten activation volumes of diffusion in Cu, Ag, Au and Al, but those are mostly the vacancy's formation. Five interstitials' anisotropies at rest in bcc metals came within 4% on average, though four were measured only as one range. No compound or saddle's anisotropy was checked. The k-mesh suits the barrier and the migration volume, in which its error mostly cancels, but is coarse for each state's own relaxation volume and dipole. ", "definitions": "Strain and stress are positive in tension. The conventional cell's a lies along x and its b in the plane of x and y, and tensors are listed as xx, yy, zz, yz, xz and xy. The elastic dipole is minus the formation energy's slope in the strain, with the atoms' chemical potentials fixed. The relaxation volume is that energy's slope in the pressure, where 1 Å³ is 6.24 meV/GPa. It's the crystal's change of volume at a fixed number of sites. An atom's listed neighbours are only its nearest, and may leave out bonds that are over about a tenth longer. The barrier is the saddle's energy over the lowest form's, which needn't lie beside it, and leaves out the defect's formation. The migration dipole is the saddle's less the mean over the lowest form's orientations, and a positive migration volume means that pressure raises the barrier. Under biaxial strain the crystal is a film on the named plane with a free face, and under uniaxial stress a bar along the named direction with free sides, both by linear elasticity. Slopes are for the printed orientation under each equivalent plane or direction. The series takes at each sign the one that lowers the energy most, as if the defect could turn, and does so for the form and the saddle separately, so it gives the easiest copy of this hop, which needn't be enough for long-range travel. The barrier's slopes hold only while a strain splits the lowest form's orientations by less than kT.", "notes": ["In this host the slopes under biaxial strain or uniaxial stress may depend on the k-mesh. In three of eight repeats on a finer k-mesh in non-cubic metals, a single defect's slope under biaxial strain or uniaxial stress moved by 12 to 17%, while its volume held.", "Another form lay within 0.15 eV of the lowest, and could fall below it under strain."], "host_crystal": {"space_group": "P6_3/mmc", "a_b_c_Å": {"PBEsol": [2.901, 2.901, 4.589], "r²SCAN": [2.936, 2.936, 4.637], "RPBE": [2.966, 2.966, 4.694]}, "volume_per_atom_Å3": {"PBEsol": 16.72, "r²SCAN": 17.3, "RPBE": 17.89}, "bulk_modulus_GPa": {"PBEsol": 120, "r²SCAN": 118, "RPBE": 106}, "elastic_constants_in_PBEsol_GPa": {"C11": 178, "C12": 96, "C13": 82, "C33": 201, "C44": 41, "C66": 41}}, "lowest_form": {"structure_in_PBEsol": {"point_group_within_0.04_Å": "-3m", "in_words": "One H lies between the sites, with 6 Ti at 2.06 Å.", "nearest_atoms_Å": ["H 0.00 0.00 0.00", "Ti -1.49 0.86 1.14", "Ti 1.49 -0.86 -1.14", "Ti -1.49 -0.86 -1.14", "Ti 0.00 -1.72 1.14", "Ti 0.00 1.72 -1.14", "Ti 1.49 0.86 1.14"]}, "elastic_dipole_eV": {"PBEsol": [1.2, 1.2, 1.5, 0.0, 0.0, 0.0], "r²SCAN": [1.1, 1.1, 1.3, 0.0, 0.0, 0.0], "RPBE": [1.0, 1.0, 1.3, 0.0, 0.0, 0.0]}, "relaxation_volume_Å3": {"PBEsol": 1.8, "r²SCAN": 1.6, "RPBE": 1.7}}, "saddle": {"structure_in_PBEsol": {"point_group_within_0.04_Å": "m", "in_words": "One H lies between the sites, with 3 Ti at 1.76 to 1.78 Å.", "nearest_atoms_Å": ["H 0.00 0.00 0.00", "Ti 0.73 -0.42 -1.54", "Ti -0.89 -1.22 0.95", "Ti 0.61 1.38 0.95"]}, "elastic_dipole_eV": {"PBEsol": [2.9, 1.5, 3.7, 0.4, -0.7, -1.2], "r²SCAN": [2.9, 1.8, 3.4, 0.3, -0.4, -1.0], "RPBE": [2.6, 1.7, 3.4, 0.2, -0.3, -0.7]}, "relaxation_volume_Å3": {"PBEsol": 3.6, "r²SCAN": 3.7, "RPBE": 3.9}}, "hop": {"largest_moves_between_its_ends": "H by (1.5, -0.8, 0.7) Å", "barrier_eV": {"PBEsol": 0.53, "r²SCAN": 0.55, "RPBE": 0.46}, "migration_dipole_eV": {"PBEsol": [1.7, 0.3, 2.2, 0.4, -0.7, -1.2], "r²SCAN": [1.8, 0.7, 2.1, 0.3, -0.4, -1.0], "RPBE": [1.6, 0.7, 2.1, 0.2, -0.3, -0.7]}, "migration_volume_Å3": {"PBEsol": 1.8, "r²SCAN": 2.1, "RPBE": 2.2}, "slopes_of_the_barrier": {"meV_per_%_of_biaxial_strain": {"(0 0 1)": {"PBEsol": -2, "r²SCAN": -10, "RPBE": -7}}, "meV_per_%_of_strain_under_uniaxial_stress": {"[1 0 0], [0 1 0]": {"PBEsol": -11, "r²SCAN": -11, "RPBE": -8}, "[1 1 0]": {"PBEsol": 20, "r²SCAN": 12, "RPBE": 9}}}, "classical_rates_with_an_assumed_prefactor_of_1e13_per_s": {"at_400_°C": {"log10_of_hops_per_s": {"PBEsol": 9.0, "r²SCAN": 8.9, "RPBE": 9.5}, "factor_at_1_GPa_of_pressure": {"PBEsol": 0.82, "r²SCAN": 0.8, "RPBE": 0.79}, "range_of_the_methods_in_decades": 0.6}}}, "agreement_of_the_methods": "Each of the defect's volumes and slopes has 3 methods. Of the 6 that aren't close to zero, they agree on every sign, and their range is a median 21% of the largest size.", "series_in_PBEsol": {"hydrostatic_pressure": {"volume_change_%": [-1.5, 0.0, 1.5], "pressure_GPa": [1.85, 0.0, -1.74], "lowest_form": {"mean_distance_from_H_to_its_6_nearest_Ti_Å": [2.054, 2.065, 2.075]}, "saddle": {"mean_distance_from_H_to_its_3_nearest_Ti_Å": [1.77, 1.775, 1.781]}, "barrier_eV": [0.55, 0.53, 0.509]}, "biaxial_strain_on_(0 0 1)": {"strain_%": [-2.0, -1.0, 0.0, 1.0, 2.0], "stress_GPa": [-4.27, -2.1, 0.0, 2.02, 3.94], "volume_change_per_unit_strain": 1.18, "lowest_form": {"mean_distance_from_H_to_its_6_nearest_Ti_Å": [2.044, 2.054, 2.065, 2.075, 2.085]}, "saddle": {"mean_distance_from_H_to_its_3_nearest_Ti_Å": [1.776, 1.775, 1.775, 1.775, 1.777]}, "barrier_eV": [0.533, 0.532, 0.53, 0.528, 0.527]}, "uniaxial_stress_along_[1 0 0]_unless_another_is_named": {"strain_%": [-1.0, 0.0, 1.0], "stress_GPa": [-1.25, 0.0, 1.1], "volume_change_per_unit_strain": 0.34, "lowest_form": {"mean_distance_from_H_to_its_6_nearest_Ti_Å": [2.062, 2.065, 2.068]}, "saddle": {"direction": ["[1 1 0]", null, "[1 0 0]"], "mean_distance_from_H_to_its_3_nearest_Ti_Å": [1.781, 1.775, 1.779]}, "barrier_eV": [0.504, 0.53, 0.502]}}, "run_times": ["PBEsol relaxation and search for lower states of the perfect supercell, in the DFT code (96 atoms): 96 s on 32 vCPUs (AMD EPYC).", "PBEsol relaxation and search for lower states, in the DFT code (97 atoms): 203 s on 32 vCPUs (AMD EPYC).", "PBEsol relaxations and searches for lower states under strain of the perfect supercell, in the DFT code, 4 runs (96 atoms): 123 to 318 s each on 32 vCPUs (AMD EPYC).", "PBEsol relaxations and searches for lower states under strain, in the DFT code, 3 runs (97 atoms): 330 to 971 s each on 32 vCPUs (AMD EPYC).", "PBEsol saddle search, in the DFT code (97 atoms): 952 s on 32 vCPUs (AMD EPYC).", "PBEsol saddle search and search for lower states, in the DFT code (97 atoms): 361 s on 32 vCPUs (AMD EPYC).", "PBEsol saddle searches and searches for lower states under strain, in the DFT code, 3 runs (97 atoms): 641 to 1,909 s each on 32 vCPUs (AMD EPYC).", "r²SCAN relaxation and search for lower states of the perfect supercell, in the DFT code (96 atoms): 176 s on 32 vCPUs (AMD EPYC).", "r²SCAN relaxation and search for lower states, in the DFT code (97 atoms): 334 s on 32 vCPUs (AMD EPYC).", "r²SCAN saddle search and search for lower states, in the DFT code (97 atoms): 898 s on 32 vCPUs (AMD EPYC).", "RPBE relaxation and search for lower states of the perfect supercell, in the DFT code (96 atoms): 70 s on 32 vCPUs (AMD EPYC).", "RPBE relaxation and search for lower states, in the DFT code (97 atoms): 198 s on 32 vCPUs (AMD EPYC).", "RPBE saddle search and search for lower states, in the DFT code (97 atoms): 556 s on 32 vCPUs (AMD EPYC)."]}